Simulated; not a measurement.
{"formula": "TiAlGe", "space_group": "P4/nmm", "property": "orbital make-up of the electronic states", "method": {"name": "r²SCAN, with Löwdin's projections of the states", "program": "our DFT code", "known_error": "In our tests on 61 crystals, our DFT code and VASP agreed within 0.05 eV on a centre and 1 point on a share nine times in ten, but another choice of orbitals often changes a share by 10 to 60% of itself, and typically moves a centre by 0.1 eV, or by 0.3 for an early metal's d and 0.7 for a metal's p."}, "notes": ["Our DFT code projects the states on free atoms' orbitals, made orthogonal by Löwdin's method, and our own script averages over energy, so counts and shares are approximate.", "A shell's centre is the mean energy of the middle 80% of its filled states, over all its element's atoms, and its marks are the means around their 10% and 90% points. Its count includes its share of the bonds, so a formally empty shell has one too.", "Energies are from the Fermi level, and states are counted down to −17 eV. A shell may have gaps between its marks, so its centre is a mean and needn't be a level. Weight in a distant band can pull a mark far out, and the centre too.", "Densities of states are of both spins, and are converged to about 5%, except beside narrow peaks and in dips. Those at the Fermi level are averaged over about 0.1 eV, so beside a steep edge they take in its tail.", "The rest of the states lies in shells that aren't named, such as most elements' outer s, or in no orbital, as between the atoms. Most metals' empty p shells aren't projected on, so their neighbours' counts and shares take in part of that weight."], "values": {"filled_shells": {"Ti 3d": {"electrons_per_atom": 3.0, "centre_eV": -1.48, "lower_mark_eV": -4.6, "upper_mark_eV": -0.2}, "Al 3p": {"electrons_per_atom": 1.9, "centre_eV": -4.09, "lower_mark_eV": -9.7, "upper_mark_eV": -1.0}, "Ge 4s": {"electrons_per_atom": 1.3, "centre_eV": -8.85, "lower_mark_eV": -10.7, "upper_mark_eV": -4.2}, "Ge 4p": {"electrons_per_atom": 3.1, "centre_eV": -3.17, "lower_mark_eV": -6.1, "upper_mark_eV": -0.9}}, "states_at_the_fermi_level_per_eV_per_atom": 0.49, "mean_states_per_eV_per_atom_in_ranges_from_the_fermi_level": {"−1.5 to 0 eV": 0.63, "−0.3 to 0 eV": 0.65, "0 to 0.3 eV": 0.31, "0 to 1.5 eV": 0.31}, "shares_at_the_fermi_level_percent": {"Ti 3d": 74, "Ge 4p": 12, "Al 3p": 7, "Ge 4s": 1, "the rest": 7}, "states_at_the_fermi_level_per_eV_per_atom_of_its_element": {"Ti 3d": 1.08, "Al 3p": 0.099, "Ge 4s": 0.012, "Ge 4p": 0.18}}, "structure": {"origin_choice": 2, "cell": {"a": 3.935, "c": 6.441}, "sites": [["Ti", "2a", 0.75, 0.25, 0], ["Al", "2c", 0.25, 0.25, 0.3199], ["Ge", "2c", 0.25, 0.25, 0.7101]], "relaxed_in": "r²SCAN", "starting_structure": "a calculated one from the Alexandria database"}, "ground_state": {"method": "r²SCAN", "program": "our DFT code", "energy_above_hull_meV_per_atom": 49, "magnetic_order": "none"}, "notes_on_the_results": {"notes": ["Within 1.5 eV of the Fermi level the density of states, per eV and atom and averaged over about 0.1 eV, is highest (0.88) at −0.80 eV. It stays above half of that from −1.03 to +0.08 eV. Within 1.5 eV of the Fermi level it is lowest (0.18) at +0.65 eV."]}, "run_times": {"this_property": ["Our DFT code, r²SCAN single point with density of states (6 atoms, 486 k-points, 2,890-point k-mesh for the density of states): 27 s on 4 vCPUs (Intel Xeon)."]}}